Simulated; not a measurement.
{"title": "He dissolved in W, between its sites and at its vacancies", "series": ["He in elemental metals, at vacancies", "He in elemental metals, between the sites", "Light impurities in W, at vacancies", "Light impurities in W, between the sites"], "method": "Plane-wave PAW DFT in VASP 6.6.1, in a neutral periodic cell of the ideal crystal, of fixed size, with no spin–orbit coupling. The supercells have no spin, though PBEsol tested the guest's main structures for a moment. The learned potentials PET-MAD-S 1.6 and PET-OMAD-S 1.0 proposed structures and shaped the optimiser's steps, and give none of the values. r²SCAN relaxed them with quicker settings: a coarse 2×2×2 k-mesh, a smearing of 0.2 eV, a cutoff of 400 eV, and softer PAW datasets, some with fewer semicore shells. Those also gave the guest's force constants, by central differences with the host held still. Its final energies are single points at 500 eV, with the recommended or harder datasets, on a 5×5×5 mesh in the coarse mesh's density (Harris's energy), extrapolated from a smearing of 0.1 eV to none. For those each structure was given any symmetry that it had within 0.1 Å, and stretched to those datasets' lattice, which was relaxed at 800 eV. r²SCAN+rVV10, PBEsol and RPBE gave single points at those structures on the coarse mesh, stretched to each one's own lattice (for r²SCAN+rVV10 only to first order, by the pressure), and take r²SCAN's correction for the mesh and its force constants. Each relaxed its own gases and elements.", "search": "Each potential relaxed the guest from starts all over the crystal and within 2.8 Å of each vacancy, and shook the lowest forms. r²SCAN screened the unlike low ones by single points, and relaxed the likeliest. A lower form can be missed, and the guest meets no other defect or guest. Twenty random cases were searched again, harder and from another seed but with the same potentials. They gave no lower interstitial, and one trap that was 0.04 eV lower. ", "definitions": "A solution energy is that of putting one guest atom in the crystal, in the lowest form found, and is positive where that costs energy. It's static unless it has the zero-point energies, of the guest and the gas alone. At a vacancy the guest may take the empty site or lie beside it, and the removed atom joins the host. A binding energy is that gained when an interstitial guest meets a vacancy that is already there. A solubility is the guests per host atom in equilibrium with 1 bar of each named gas, for an ideal gas and guests that don't meet. Above about −2 it only says how far the guest's activity must fall for the solution to be dilute, and any compound that the guest forms with the host would cap it. Values at a temperature count the guest's own harmonic vibrations and its equivalent places, but not the host's vibrations, expansion, melting or changes of phase, which can be worth a decade or two. A relaxation volume is the defect's swelling of the crystal at a fixed shape: the rise in the cell's pressure times its volume, over the bulk modulus for an even scaling of the perfect crystal. A free crystal's can differ much where the crystal is anisotropic or its atoms shift under pressure, and a small one even in sign. The strain energy is roughly what the even swelling would release, and hasn't been taken off.", "known_errors": "The main method was set against measurements of helium in metals, few of which are the metals of chips: 3 vacancies' binding or dissociation energies were off by 18% on average (0.52 eV, at worst 0.86, and 3 too high), and their changes between hosts by 21%, with the right sign in 3 of the 3 large ones. That had too few cases for a verdict. Any other quantity here is unchecked. In tests, a still finer mesh moved solution and binding energies by up to 0.07 eV (6%) in eight cases, harder datasets at 600 eV by up to 0.04 eV (1%) in six, and a self-consistent density moved five solution energies by up to 0.03 eV (1%). Seventeen metals' vacancies were within 3% of a second program's. The fine mesh's own correction can be 0.6 eV (20 to 60%), so the other methods, which borrow it, aren't wholly independent. The cell's size wasn't tested. Relaxation volumes come from the coarse mesh, and were up to 12% off for five interstitials, and probably about 20% for copper's vacancy, though one doubtful test gave 50%.", "host": {"name": "W", "structure": "body-centred cubic", "space_group": "Im-3m (229)", "r²SCAN lattice constants, Å": [3.173, 3.173, 3.173], "r²SCAN bulk modulus, under a uniform stretch with no relaxation, GPa": 321, "supercell": "108 sites, about 13 Å or more from their images"}, "forms": {"as an interstitial": {"solution energy, eV": {"from He gas": {"static": {"r²SCAN": 6.47, "r²SCAN+rVV10": 6.47, "PBEsol": 6.15, "RPBE": 6.51}, "with zero-point energies": {"r²SCAN": 6.56, "r²SCAN+rVV10": 6.56, "PBEsol": 6.24, "RPBE": 6.6}}}, "agreement": "r²SCAN, r²SCAN+rVV10, PBEsol and RPBE put the static solution energy from He gas from 6.15 to 6.51 eV, a spread of 6% of r²SCAN's value.", "log₁₀ of the solubility in this form": {"under He": {"100 °C": {"r²SCAN": -93.4, "r²SCAN+rVV10": -93.4, "PBEsol": -89.0, "RPBE": -93.9}, "400 °C": {"r²SCAN": -54.2, "r²SCAN+rVV10": -54.2, "PBEsol": -51.7, "RPBE": -54.5}, "800 °C": {"r²SCAN": -36.0, "r²SCAN+rVV10": -36.0, "PBEsol": -34.5, "RPBE": -36.2}}}, "r²SCAN's lowest form": {"form": "The guest lies 1.77 Å from the nearest site, which is one of W.", "guest's nearest atoms' distances, Å": {"W": [1.93, 1.93, 1.93, 1.93]}, "guest's Bader charge, e": -0.21, "guest's Bader volume, Å³": 3.2, "quanta of the guest's vibrations, meV": [59, 59, 62], "relaxation volume, Å³": 5.5, "strain energy of the fixed cell, eV": 0.02, "atoms around the guest (x y z from it, Å)": "W 0.00 -1.72 -0.87; W -1.72 0.00 0.87; W 0.00 1.72 -0.87; W 1.72 0.00 0.87; W 0.00 1.59 2.39; W 0.00 -1.59 2.39; W 1.59 0.00 -2.39; W -1.59 0.00 -2.39"}}, "at a vacancy": {"lone vacancy's formation energy, eV": {"r²SCAN": 3.56, "r²SCAN+rVV10": 3.71, "PBEsol": 3.41, "RPBE": 3.23}, "solution energy, with the making of the vacancy, eV": {"from He gas": {"static": {"r²SCAN": 5.22, "r²SCAN+rVV10": 5.32, "PBEsol": 4.93, "RPBE": 4.95}, "with zero-point energies": {"r²SCAN": 5.31, "r²SCAN+rVV10": 5.41, "PBEsol": 5.02, "RPBE": 5.04}}}, "binding energy, eV": {"static": {"r²SCAN": 4.82, "r²SCAN+rVV10": 4.86, "PBEsol": 4.63, "RPBE": 4.78}, "with zero-point energies": {"r²SCAN": 4.82, "r²SCAN+rVV10": 4.86, "PBEsol": 4.63, "RPBE": 4.78}}, "agreement": "r²SCAN, r²SCAN+rVV10, PBEsol and RPBE put the static binding energy from 4.63 to 4.86 eV, a spread of 5% of r²SCAN's value.", "log₁₀ of the vacancies per host atom that would trap half of the guests": {"100 °C": {"r²SCAN": -64.3, "r²SCAN+rVV10": -64.9, "PBEsol": -61.7, "RPBE": -63.8}, "400 °C": {"r²SCAN": -35.3, "r²SCAN+rVV10": -35.6, "PBEsol": -33.9, "RPBE": -35.0}, "800 °C": {"r²SCAN": -21.8, "r²SCAN+rVV10": -22.0, "PBEsol": -20.9, "RPBE": -21.7}}, "log₁₀ of the solubility in this form, with vacancies in equilibrium": {"under He": {"100 °C": {"r²SCAN": -77.2, "r²SCAN+rVV10": -78.6, "PBEsol": -73.4, "RPBE": -73.7}, "400 °C": {"r²SCAN": -45.6, "r²SCAN+rVV10": -46.3, "PBEsol": -43.4, "RPBE": -43.6}, "800 °C": {"r²SCAN": -30.9, "r²SCAN+rVV10": -31.4, "PBEsol": -29.5, "RPBE": -29.6}}}, "in r²SCAN": {"form": "The guest is on a site of W, 0.0 Å from its centre.", "guest's nearest atoms' distances, Å": {"W": [2.75, 2.75, 2.75, 2.75, 2.75, 2.75, 2.75, 2.75, 3.15, 3.15, 3.15, 3.15, 3.15, 3.15]}, "guest's Bader charge, e": -0.12, "guest's Bader volume, Å³": 5.2, "quanta of the guest's vibrations, meV": [61, 61, 61], "relaxation volume, Å³": -3.5, "strain energy of the fixed cell, eV": 0.01, "atoms around the guest (x y z from it, Å)": "W -1.59 -1.59 -1.59; W 1.59 -1.59 1.59; W -1.59 1.59 1.59; W -1.59 -1.59 1.59; W 1.59 1.59 -1.59; W 1.59 -1.59 -1.59; W -1.59 1.59 -1.59; W 1.59 1.59 1.59; W 0.00 -3.15 0.00; W -3.15 0.00 0.00; W 0.00 0.00 3.15; W 3.15 0.00 0.00; W 0.00 0.00 -3.15; W 0.00 3.15 0.00"}}}, "run_times": ["a perfect crystal, relaxed in r²SCAN in VASP, 3 runs (1 atoms): 56 to 120 s each on 32 vCPUs (AMD EPYC).", "a perfect crystal, relaxed in PBEsol in VASP, 2 runs (1 atoms): 42 to 55 s each on 32 vCPUs (AMD EPYC).", "a perfect crystal, relaxed in RPBE in VASP, 2 runs (1 atoms): 82 to 168 s each on 32 vCPUs (AMD EPYC, Intel Xeon).", "a perfect crystal, relaxed in r²SCAN+rVV10 in VASP, 2 runs (1 atoms): 68 to 73 s each on 32 vCPUs (AMD EPYC).", "a reference gas, relaxed in r²SCAN in VASP, with its vibrations (1 atoms): 48 s on 16 vCPUs (AMD EPYC).", "a reference gas, relaxed in PBEsol in VASP, with its vibrations (1 atoms): 33 s on 16 vCPUs (AMD EPYC).", "a reference gas, relaxed in RPBE in VASP, with its vibrations (1 atoms): 43 s on 16 vCPUs (AMD EPYC).", "a reference gas, relaxed in r²SCAN+rVV10 in VASP, with its vibrations (1 atoms): 65 s on 16 vCPUs (AMD EPYC).", "single points in r²SCAN and r²SCAN+rVV10 in VASP, with Bader charges by critic2, and r²SCAN's levels on the fine mesh, 5 runs (107 to 109 atoms): 2,873 to 6,635 s each on 32 vCPUs (AMD EPYC, Intel Xeon).", "a PBEsol single point in VASP, on the coarse mesh, 5 runs (107 to 109 atoms): 818 to 1,936 s each on 16 vCPUs (AMD EPYC, Intel Xeon).", "a RPBE single point in VASP, on the coarse mesh, 5 runs (107 to 109 atoms): 966 to 1,364 s each on 16 vCPUs (AMD EPYC, Intel Xeon).", "a search for forms and paths with the learned potential PET-MAD-S 1.6, which only proposes structures (109 atoms): 3,821 s on 8 vCPUs (AMD EPYC).", "a search for forms and paths with the learned potential PET-OMAD-S 1.0, which only proposes structures (109 atoms): 2,434 s on 8 vCPUs (AMD EPYC).", "the choice of the next runs, with any further paths from the learned potential PET-MAD-S 1.6, 8 runs: 2 to 3 s each on 4 vCPUs (AMD EPYC, Intel Xeon).", "a r²SCAN single point in VASP, to screen a proposed structure, 9 runs (107 to 109 atoms): 929 to 1,883 s each on 16 vCPUs (AMD EPYC).", "a r²SCAN relaxation in VASP, with the guest's force constants, 4 runs (108 to 109 atoms): 3,434 to 5,320 s each on 32 vCPUs (AMD EPYC, Intel Xeon).", "a r²SCAN search for a saddle in VASP, with the guest's force constants and a descent to its ends, 4 runs (109 atoms): 4,397 to 5,713 s each on 32 vCPUs (AMD EPYC, Intel Xeon).", "a r²SCAN search for a saddle in VASP, from an elastic band, with the guest's force constants and a descent to its ends (109 atoms): 17,990 s on 32 vCPUs (AMD EPYC).", "PBEsol single points in VASP, with and without spin, 3 runs (108 to 109 atoms): 2,435 to 3,631 s each on 16 vCPUs (AMD EPYC, Intel Xeon).", "a search for single sites' forms with the learned potential PET-MAD-S 1.6, which only proposes structures (107 atoms): 116 s on 4 vCPUs (AMD EPYC).", "a search for single sites' forms with the learned potential PET-OMat-S 1.0, which only proposes structures (107 atoms): 89 s on 4 vCPUs (AMD EPYC).", "a r²SCAN relaxation in VASP (107 atoms): 1,714 s on 32 vCPUs (AMD EPYC).", "a search for the guest's forms at a vacancy with the learned potential PET-MAD-S 1.6, which only proposes structures (108 atoms): 213 s on 8 vCPUs (AMD EPYC).", "a search for the guest's forms at a vacancy with the learned potential PET-OMAD-S 1.0, which only proposes structures (108 atoms): 142 s on 8 vCPUs (AMD EPYC)."]}